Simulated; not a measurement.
{"film": "RhSi", "face": "MnP-type RhSi(011)", "precursor": "[RhCl(PF3)2]2", "co_reactants": ["SiH2I2"], "about": "A calculated cycle of thermal atomic layer deposition (ALD), in growth on one face of the film itself, so it says nothing of nucleation on another material. Its values are calculated, and use a measurement only where they say so. The precursor and the process may never have been tried, and volatility wasn't calculated. * marks an adsorbed species, (g) a gas and (s) a solid. Formulas show which atoms are joined, and no multiple bonds.", "caveat": "In rev-vdW-DF2's tests of this slab with Cl, CO and an adatom, a finer k-mesh than the energies' moved an energy of adsorption by up to 0.02 eV (1.2%), and more held layers by 0.05 eV (3.8%), where the percentages are of those energies' mean size. The film is taken to be this form of the crystal, though it may grow in another, or be amorphous.", "series": ["Thermal ALD on MnP-type RhSi(011) with SiH2I2, in which the metal's precursor changes", "Thermal ALD on MnP-type RhSi(011) from [RhCl(PF3)2]2, in which the co-reactant changes", "Thermal ALD from [RhCl(PF3)2]2 and SiH2I2, in which the film or its face changes"], "conditions": "[RhCl(PF3)2]2 at 10 Pa for 2 s, then SiH2I2 at 100 Pa for 10 s, each followed by 5 s in vacuum. Single RhCl(PF3)2 units are in equilibrium with larger molecules, which are taken to land as such units with no barrier.", "method": {"slab": "The slab was cut from the crystal at rev-vdW-DF2's lattice (a = 5.570, b = 3.107, c = 6.393 Å), and is 7.0 Å thick, with its lowest 50% of atoms held and Si outermost. In rev-vdW-DF2 it had the lowest surface energy of 38 endings of 9 low-index faces that aren't polar, each in its smallest cell, at chemical potentials midway between those of the film's equilibria with its two neighbouring solids.", "dft": "Plane-wave PAW DFT in our DFT code. Each adsorbed fragment and each step was calculated alone on a slab about 11 to 14 Å wide. Learned potentials proposed poses and paths, and rev-vdW-DF2 gave the structures and the adsorbates' harmonic vibrations. r²SCAN+rVV10, optB88-vdW and RPBE are single points on those. optB88-vdW is close kin to rev-vdW-DF2, so their agreement shows little. RPBE has no dispersion, and can leave a molecule unbound on those structures, which acts as a false barrier to its landing, so its kinetics means little for bulky precursors.", "network": "The steps were listed by rule: the loss of each ligand, the scissions of small fragments, chosen transfers of H and of ligands, and the ways to volatile products. A step outside that list may be faster. A metal complex or silane that any of our cycles doses is taken only in the pose in which it lands, even where a step makes it on the face. Some have a form that is lower by 0.2 to about 2 eV, so such a step can be far too slow.", "rates": "Harmonic transition-state theory, on the adsorbates' own modes less a saddle's lowest, with those under 50 cm⁻¹ raised to that, and ideal gases with their full entropy. There's no tunnelling, and equivalent paths count once. Diffusion and a molecule's landing in its adsorbed state are assumed to have no barrier. An atom joins or leaves a solid, with no barrier, as a bare adatom. On a flat face a lone one usually lies well above the solid, so the last ligand may leave more easily at a real step or island. A metal atom can also do so with one of the face's O, as at a kink, and in a further run with one halogen. Either can give etching, which may or may not be real. Where DFT's layers of a compound film's own elements, or of Al or Zn, gather into islands, atoms also pass straight between those and the solids, which can speed etching as well as growth, though a step's values are a lone adatom's. Other atoms first have to leave theirs.", "simulation": "Our own mean-field rate equations, with 15 sites a nm² and nothing fitted to measurements, ran from the clean face for up to 100 cycles. Residues can go on building up for thousands, so even a growth that isn't marked as still changing may later fall, or stop. By-products never return, one with a metal, Si or B but no C or H leaves no faster than its vapour pressure in that functional allows (where it isn't also a reactant, and the calculated solids and 100 Pa of O2 can make it up; RPBE's is often many powers of ten above the others', and can give false etching), and the face keeps its structure. In a cycle, residues stay on top and block the face, and a solid that their chemical potentials favour is only noted. The precursor was also run by itself, on the steps that all its cycles on this face share, and once more with its metal's carbides, nitrides, oxides and phosphides free to grow and one atomic layer of the film within reach. Any carbon of its own can also become graphite, with no barrier, in a third such run, and in no other. In those three its own O, and its N except on a nitride, are crowded as its other fragments are. No other solid has a surface of its own, so the model can miss the growth of an oxide that ends a real window. The cycles ended sooner only where they repeated exactly, or were very slow to integrate. Any others are marked as still changing if their deposit varied by over 5% plus 0.005 atoms a nm² in the last 30, unless they swing. A swing's mean can depend on the time steps. The metal and each calculated compound of the film's two elements can grow, with no barrier to nucleation or to mixing, though a bare metal atom reaches a compound only through its pure solid, and one atomic layer of the earlier film can react in each cycle, or in the whole of a reactant's run by itself. Many windows rest on that depth. Si or B that nothing takes up stays adsorbed, so its dose limits itself by assumption. Bare foreign adatoms that are under 1e-20 a site name no solid, unless the face also holds islands of them, or bare carbon chains. A gas whose solids weren't calculated is assumed to have another halide's vapour pressure: RhCl3 takes RhI3's. In rev-vdW-DF2 at 300 °C, 37 pairs of one metal's like chlorides, bromides and iodides, of which at least one was under 100 Pa, differed by a mean 0.8 powers of ten (6% of the free energy of vaporisation), and Mo's and Rh's fluorides by up to 4.", "crowding": "A fragment's binding weakens as in DFT's layers of it, or of one with the same two or more atoms other than H, and steeply beyond the densest, which a small cell can make too sharp for a large ligand. Any other, and NH3, is raised by the layer's spreading pressure times its van der Waals footprint, and if it's volatile by at most its binding. Any attraction in DFT's layers is left out, unless single atoms gather into islands. A gas with a calculated vapour pressure counts as volatile above 1e-4 Pa, a sharp switch that can itself start or stop the growth. Only this cycle's own layers lend their curves, so another cycle on this face may crowd the same fragment differently. A molecule that may lie on top of the layer takes almost no room, so one that evaporates slowly can pile up past a layer. A metal complex's saddle is raised as its reactants are, and any other by the mean of its two sides. There are no hydrogen bonds between unlike species, so NH3 and H2O are hindered too much. In 5678 of our rev-vdW-DF2 calculations of a fragment or a saddle in a layer of another, made after this rule was chosen, the mean rise was 0.52 eV, and 0.80 eV by this rule, whose mean error was 0.50 eV (77% of the rises' mean size). 40% of those layers were of O, CO, Cl or F, and 75% on pure metals. A full layer can jam, since a step's products need their whole size in it, which can give a false lack of growth. Growth can be very sensitive to those sizes: making one residue 7% smaller cut one cycle's a hundredfold, and giving fragments that differ only in H their own sizes, in place of one, moved some onsets by over 200 K, in several functionals alike. The model also assumes that H crowds only H, that bare metal atoms crowd only each other, that a co-reactant's own O, N, halogen, Si, B, Al or Zn species crowd only each other (but for O beside a halide or oxide precursor), and that all the rest crowd each other. In DFT's layers those groups do crowd each other. The assumption stands in for a real layer's defects and for reactions on top of it, so the groups' amounts can add up to more than a real face holds. One further run has a single group."}, "checks_against_measurements": ["This model missed our pass mark against published processes (70% of each outcome right, and temperatures within 50 K, better than guessing their median and 75% in order). So did an earlier version, whose cases guided its changes. It ran at its own doses, on flat faces, and is fitted to no case, but wasn't built blind to any. Growth counted, self-limited or not, at any temperature that the paper tried, unless one foreign solid stayed favoured. The figures are rev-vdW-DF2's. Its new cases are too few for a pass. Of 6 processes that grew the metal, it grew it in 3, but all of those are just old cases with one more dose. In 6 that grew an oxide or a nitride, it grew no metal, but nothing else either. For 7 precursors, its temperatures of decomposition were a mean 219 K from the published ones (42% of the absolute temperature; +162 K with its sign), or 120 K (23%; +40 K) if their carbon can become graphite, against 85 K for guessing their median. Many of the published ones are only upper bounds, and one is disputed. On the old cases, which are no test of the changes, it grew the metal in 19 of the 24 that did (RPBE in 4, and rev-vdW-DF2 in 2 if every adsorbate crowds every other), and wrongly in 3 of the 11 that didn't. It was off by 78 K (16%; +58 K) in 18 lowest reported temperatures of growth, against 47 K for guessing, and by 267 K (50%; +255 K) in 8 of decomposition, or 126 K (24%; +37 K) with graphite, against 86 K. Temperatures outside 50 to 650 °C count as those ends, and without graphite 9 of the 15 precursors didn't decompose below 650 °C. Most of the processes that grew the metal burn the ligands of Ru, Rh or Ir, and none confirms the model's growth from a chloride, or of a silicide or an aluminide.", "Against the tabulated enthalpies of 26 whole reactions of 12 precursors (halides, carbonyls and RuO₄), for each molecule of precursor, the mean absolute error was 1.57 eV (47% of the mean size) in rev-vdW-DF2, 1.59 (47%) in r²SCAN+rVV10, 1.94 (57%) in optB88-vdW and 1.76 (52%) in RPBE. Every one was too far uphill in every method, so the methods' spread doesn't show this error. VASP repeated three of them in all but RPBE, and was a further 0.05 to 0.36 eV uphill (2% to 13% of the error). In rev-vdW-DF2, 93 differences between them of over 0.3 eV (5.1 on average) were 15% off, and 95% had the right sign. So rev-vdW-DF2 missed our pass mark (0.5 eV and 15%). For 3 that burn two precursors' ligands, the mean absolute error was 5.53 eV (8.9% of the mean size) in rev-vdW-DF2, 4.46 (7.1%) in r²SCAN+rVV10, 5.67 (9.1%) in optB88-vdW and 4.88 (7.8%) in RPBE. So rev-vdW-DF2 missed our pass mark (the same).", "Against 15 barriers of small molecules on Ru, Rh, Ir and NiAl, derived from measurements (three are those of functionals that match molecular beams, one of them RPBE), the mean absolute error was 0.41 eV (46% of the mean size) in rev-vdW-DF2, 0.50 (55%) in r²SCAN+rVV10, 0.35 (39%) in optB88-vdW and 0.16 (18%) in RPBE. On average rev-vdW-DF2 put the 7 from the gas 0.56 eV (77%) too low, the 5 splittings on the surface 0.29 eV (31%) too low and the 3 recombinations 0.28 eV (22%) too high. In rev-vdW-DF2, 29 differences between them of over 0.2 eV (0.87 on average) were 58% off, and 86% had the right sign. So rev-vdW-DF2 missed our pass mark (0.2 eV and 25%, with differences under 50% off and 85% right in sign). RPBE met it. Trends between faces are barely tested. No measured case had a halogen, a precursor or a large ligand, or was on Mo or a silicide.", "Against 9 binding energies of H, O and small molecules on Ru, Rh and Ir, derived from measurements, the mean absolute error was 0.33 eV (29% of the mean size) in rev-vdW-DF2, 0.49 (43%) in r²SCAN+rVV10, 0.33 (29%) in optB88-vdW and 0.29 (25%) in RPBE. In rev-vdW-DF2, all of them were too strong. RPBE's error is mostly that of NH₃ and two alkanes, which it binds too weakly or not at all. In rev-vdW-DF2, 7 differences between them of over 0.2 eV (0.61 on average) were 25% off, and 100% had the right sign. So rev-vdW-DF2 missed our pass mark (0.2 eV and 25%, with differences under 50% off and 85% right in sign). Trends between faces are barely tested. No measured case had a halogen, a precursor or a large ligand, or was on Mo or a compound."], "this_network": {"fragments": 79, "steps": {"with a saddle": 87, "with no saddle on their lowest proposed path": 11, "with an estimated top": 8, "dropped, since a fragment of theirs falls apart by itself": 5}, "layers": 12}, "how_steps_are_given": "Each functional's list is the reaction energy and the barrier (electronic, in eV), and log10 of the rate constant per second at 200, 300 and 400 °C. All are for the bare face, and count from reactants that lie apart, so crowding changes them. A rate is the constant times each reactant's coverage, and a landing's is for one site at its dose's pressure. The bonds and the prefactor are rev-vdW-DF2's, and the prefactor goes with the electronic barrier at 300 °C. The lists of fastest steps rank only scissions, chosen transfers and desorption, and not additions or most other reverse steps, which may be faster.", "cycle": {"simulation": "rev-vdW-DF2's at 325 °C", "outcome": "self-limited growth; a dose converts or removes nearly all of the main solid within reach, so the amounts may depend on that assumed depth", "its last cycle's balance for each Rh atom, to two figures, without traces but with side reactions, which an endless supply of gas can make huge": "0.14 [RhCl(PF3)2]2(g) + 0.73 RhCl(PF3)2(g) + 3.6 SiH2I2(g) → 0.33 Rh3Si4(s) + 1.7 SiI4(g) + 2 PF3(g) + 0.46 SiCl2(g) + 0.06 SiI2(g) + 3.4 H2(g) + 0.077 HCl(g) + 0.16 HI(g)", "doubt": "For its gases to leave at 325 °C, the model's crowding has to weaken their binding: SiI4's by at least 1.2 eV. On a real face they may stay, or react in another way.", "route": "One closed route along that cycle's net flows, for one unit of Rh3Si4. Others run beside it, so its net reaction needn't be the balance.", "net": {"reaction": "3 RhCl(PF3)2(g) + 11 SiH2I2(g) → Rh3Si4(s) + 11/2 SiI4(g) + 6 PF3(g) + 3/2 SiCl2(g) + 11 H2(g)", "electronic energy, and free energy at 200, 300 and 400 °C with each gas at 1 bar, in eV": {"rev-vdW-DF2": [-6.26, -11.85, -12.86, -13.88], "r²SCAN+rVV10": [-4.39, -9.99, -11.0, -12.01], "optB88-vdW": [-5.63, -11.22, -12.23, -13.25], "RPBE": [-3.97, -9.56, -10.57, -11.59]}, "agreement": "The functionals agree on the sign at 300 °C, where they differ by up to 2.29 eV, or 20% of its mean size.", "by_other_methods": {"about": "Enthalpy at 298 K, partly from measurement. The gases and the solid's free atoms are in each method, in Gaussians, with rev-vdW-DF2's vibrations. The atoms condense by their elements' measured enthalpies of sublimation (CRC Handbook, 2000), and a compound forms from its elements in rev-vdW-DF2. It has no spin–orbit coupling, whose lowering of a heavy atom would put deposition further downhill. No rate or simulation uses it. Against the tabulated enthalpies of 12 reductions of gaseous halides and oxides by H₂, the mean absolute error was 0.46 eV (20% of the mean size) in ωB97M-V, 0.55 (23%) in ωB97M(2) and 0.35 (15%) in CCSD(T). So ωB97M-V missed our pass mark (0.5 eV and 15%). On the 26 reactions by which the slabs' methods were checked, the mean absolute error was 0.72 eV (21% of the mean size) in ωB97M-V, 0.85 (25%) in ωB97M(2) and 0.32 (9.4%) in CCSD(T). On the 3 that burn ligands, the mean absolute error was 1.68 eV (2.7% of the mean size) in ωB97M-V, 1.68 (2.7%) in ωB97M(2) and 0.32 (2.1%) in CCSD(T) (on the 1 that gave a value). No scored case had Rh or Ir.", "enthalpy_at_25_°C_eV": {"CCSD(T)": -6.8, "ωB97M-V": -7.29, "ωB97M(2)": -6.19}}}, "doses": [{"dose": "[RhCl(PF3)2]2", "sum": "3 RhCl(PF3)2(g) + 9/2 Si* → 3 RhSi(s) + 6 PF3(g) + 3/2 SiCl2(g)", "steps": [{"step": "RhCl(PF3)2(g) → RhCl(PF3)2*", "times": "3", "rev-vdW-DF2": [-3.82, 0.0, -0.9, 1.1, 2.5], "r²SCAN+rVV10": [-4.12, 0.0, -2.0, 0.2, 1.8], "optB88-vdW": [-3.88, 0.0, -1.2, 0.9, 2.3], "RPBE": [-2.48, 0.0, 2.7, 3.6, 3.6]}, {"step": "RhCl(PF3)2* → Rh(PF3)2* + Cl*, with no saddle by assumption", "times": "3", "note": "Many starts of RhCl(PF3)2* fell apart as they relaxed on the learned potential PET-MAD, so the simulation lets it split and rejoin with no saddle, beside any path that has one. DFT didn't test that.", "reaction_energy_eV": {"rev-vdW-DF2": -0.58, "r²SCAN+rVV10": -0.59, "optB88-vdW": -0.57, "RPBE": -0.41}}, {"step": "Rh(PF3)2* → Rh(PF3)* + PF3*", "times": "3", "rev-vdW-DF2": [0.59, 1.4, -1.9, 0.7, 2.5], "r²SCAN+rVV10": [0.71, 1.55, -3.5, -0.7, 1.3], "optB88-vdW": [0.56, 1.37, -1.6, 0.9, 2.7], "RPBE": [0.5, 1.44, -2.4, 0.3, 2.1], "bonds_at_the_saddle": "Rh–P 3.66 Å", "log10_prefactor": 13.0}, {"step": "Rh(PF3)* → Rh* + PF3*", "times": "3", "rev-vdW-DF2": [0.69, 1.48, -3.2, -0.5, 1.4], "r²SCAN+rVV10": [0.76, 1.59, -4.4, -1.4, 0.6], "optB88-vdW": [0.68, 1.47, -3.1, -0.4, 1.5], "RPBE": [0.75, 1.65, -5.0, -2.0, 0.2], "bonds_at_the_saddle": "Rh–P 3.70 Å", "log10_prefactor": 12.5}, {"step": "PF3* → PF3(g)", "times": "6", "rev-vdW-DF2": [1.17, 1.17, 4.9, 6.8, 8.2], "r²SCAN+rVV10": [1.45, 1.45, 1.9, 4.4, 6.1], "optB88-vdW": [1.17, 1.17, 4.9, 6.8, 8.2], "RPBE": [0.59, 0.59, 11.2, 12.0, 12.6], "log10_prefactor": 17.2}, {"step": "Rh* → Rh(s)", "times": "3", "reaction_energy_eV": {"rev-vdW-DF2": -0.7, "r²SCAN+rVV10": -0.77, "optB88-vdW": -0.65, "RPBE": -0.54}}, {"step": "3/4 Rh(s) + Si* → 1/4 Rh3Si4(s)", "times": "4", "reaction_energy_eV": {"rev-vdW-DF2": -0.84, "r²SCAN+rVV10": -1.01, "optB88-vdW": -0.78, "RPBE": -0.84}}, {"step": "Rh3Si4(s) → 3 RhSi(s) + Si*", "reaction_energy_eV": {"rev-vdW-DF2": -0.31, "r²SCAN+rVV10": -0.2, "optB88-vdW": -0.33, "RPBE": -0.3}}, {"step": "Cl* + Si* → SiCl*", "times": "3/2", "rev-vdW-DF2": [0.34, 0.72, 4.7, 6.1, 7.0], "r²SCAN+rVV10": [0.35, 0.8, 3.8, 5.3, 6.4], "optB88-vdW": [0.38, 0.78, 4.1, 5.5, 6.6], "RPBE": [0.28, 0.77, 4.2, 5.7, 6.7], "bonds_at_the_saddle": "Si–Cl 2.31 Å", "log10_prefactor": 12.4}, {"step": "SiCl* + Cl* → SiCl2*", "times": "3/2", "rev-vdW-DF2": [0.04, 0.33, 9.0, 9.6, 10.0], "r²SCAN+rVV10": [0.01, 0.33, 9.0, 9.6, 10.0], "optB88-vdW": [0.05, 0.35, 8.8, 9.4, 9.9], "RPBE": [0.3, 0.52, 6.9, 7.9, 8.6], "bonds_at_the_saddle": "Si–Cl 3.46 Å", "log10_prefactor": 12.5}, {"step": "SiCl2* → SiCl2(g)", "times": "3/2", "rev-vdW-DF2": [2.71, 2.71, -10.9, -6.1, -2.8], "r²SCAN+rVV10": [3.11, 3.11, -15.2, -9.6, -5.7], "optB88-vdW": [2.66, 2.66, -10.4, -5.7, -2.4], "RPBE": [1.89, 1.89, -2.3, 1.0, 3.3], "log10_prefactor": 17.7}]}, {"dose": "SiH2I2", "sum": "3 RhSi(s) + 11 SiH2I2(g) → Rh3Si4(s) + 11/2 SiI4(g) + 11 H2(g) + 9/2 Si*", "steps": [{"step": "SiH2I2(g) → SiH2I2*", "times": "11", "rev-vdW-DF2": [-0.77, 0.0, 4.7, 4.6, 4.6], "r²SCAN+rVV10": [-0.83, 0.0, 4.7, 4.6, 4.6], "optB88-vdW": [-0.83, 0.0, 4.7, 4.6, 4.6], "RPBE": [0.29, 0.29, -2.6, -1.9, -1.4]}, {"step": "SiH2I2* → SiHI2* + H*", "times": "11", "rev-vdW-DF2": [-1.41, 0.04, 12.0, 12.1, 12.1], "r²SCAN+rVV10": [-1.56, 0.05, 11.9, 12.0, 12.1], "optB88-vdW": [-1.31, 0.07, 11.7, 11.9, 11.9], "RPBE": [-1.32, 0.0, 13.0, 12.9, 12.9], "bonds_at_the_saddle": "Si–H 1.56 Å", "log10_prefactor": 12.5}, {"step": "SiHI2* → SiI2* + H*", "times": "11/2", "rev-vdW-DF2": [-0.2, 0.34, 10.2, 10.8, 11.2], "r²SCAN+rVV10": [-0.15, 0.4, 9.5, 10.2, 10.7], "optB88-vdW": [-0.23, 0.36, 9.9, 10.5, 11.0], "RPBE": [-0.15, 0.34, 10.2, 10.7, 11.2], "bonds_at_the_saddle": "Si–H 2.43 Å", "log10_prefactor": 13.7}, {"step": "SiHI2* → SiHI* + I*", "times": "11/2", "rev-vdW-DF2": [-0.31, 0.02, 12.4, 12.5, 12.5], "r²SCAN+rVV10": [-0.26, 0.03, 12.3, 12.4, 12.4], "optB88-vdW": [-0.3, 0.01, 12.5, 12.6, 12.6], "RPBE": [-0.16, 0.07, 11.9, 12.1, 12.2], "bonds_at_the_saddle": "Si–I 2.71 Å", "log10_prefactor": 12.7}, {"step": "SiHI* → SiI* + H*", "times": "11/2", "rev-vdW-DF2": [0.15, 0.3, 10.1, 10.5, 10.9], "r²SCAN+rVV10": [0.16, 0.41, 8.9, 9.5, 10.0], "optB88-vdW": [0.11, 0.3, 10.0, 10.5, 10.8], "RPBE": [-0.13, 0.41, 8.9, 9.5, 10.0], "bonds_at_the_saddle": "Si–H 1.97 Å", "log10_prefactor": 13.1}, {"step": "SiI* → Si* + I*", "times": "11/2", "rev-vdW-DF2": [-0.35, 0.13, 10.8, 11.1, 11.2], "r²SCAN+rVV10": [-0.31, 0.17, 10.4, 10.7, 11.0], "optB88-vdW": [-0.34, 0.15, 10.7, 10.9, 11.1], "RPBE": [-0.01, 0.21, 10.0, 10.4, 10.7], "bonds_at_the_saddle": "Si–I 2.67 Å", "log10_prefactor": 12.2}, {"step": "SiI2* + 2 I* → SiI4(g)", "times": "11/2", "note": "No minimum was found for SiI4*, whose pieces stand for it.", "rev-vdW-DF2": [3.36, 3.36, -18.4, -12.3, -8.1], "r²SCAN+rVV10": [3.45, 3.45, -19.3, -13.1, -8.8], "optB88-vdW": [3.3, 3.3, -17.7, -11.8, -7.7], "RPBE": [1.4, 1.4, 2.5, 4.9, 6.6], "log10_prefactor": 17.2}, {"step": "3 RhSi(s) + Si* → Rh3Si4(s)", "reaction_energy_eV": {"rev-vdW-DF2": 0.31, "r²SCAN+rVV10": 0.2, "optB88-vdW": 0.33, "RPBE": 0.3}}, {"step": "2 H* → H2*", "times": "11", "note": "Its top is the highest of several saddles.", "rev-vdW-DF2": [0.52, 0.73, 6.4, 7.7, 8.5], "r²SCAN+rVV10": [0.69, 0.84, 5.3, 6.7, 7.7], "optB88-vdW": [0.55, 0.88, 4.9, 6.4, 7.5], "RPBE": [0.46, 0.84, 5.3, 6.7, 7.7], "bonds_at_the_saddle": "H–H 1.30 Å", "log10_prefactor": 14.1}, {"step": "H2* → H2(g)", "times": "11", "rev-vdW-DF2": [0.05, 0.05, 11.7, 11.7, 11.6], "r²SCAN+rVV10": [0.05, 0.05, 11.7, 11.7, 11.6], "optB88-vdW": [0.07, 0.07, 11.6, 11.5, 11.5], "RPBE": [-0.01, 0.0, 12.4, 12.3, 12.1], "log10_prefactor": 12.2}]}]}, "competing_reactions": {"fastest_steps_of_each_reactant_and_ligand": {"RhCl(PF3)2*": [{"step": "RhCl(PF3)2* → Rh(PF3)2* + Cl*, with no saddle by assumption", "values": "as above"}, {"step": "RhCl(PF3)2* + Si* → Rh(PF3)2* + SiCl*", "rev-vdW-DF2": [-0.24, 0.36, 9.0, 9.6, 10.1], "r²SCAN+rVV10": [-0.24, 0.47, 7.8, 8.7, 9.3], "optB88-vdW": [-0.19, 0.4, 8.5, 9.3, 9.8], "RPBE": [-0.13, 0.47, 7.7, 8.6, 9.2], "bonds_at_the_saddle": "Rh–Cl 2.55 Å, Cl–Si 2.71 Å", "log10_prefactor": 12.8}, {"step": "RhCl(PF3)2* → Rh(PF3)2* + Cl*", "rev-vdW-DF2": [-0.58, 0.53, 7.0, 8.0, 8.7], "r²SCAN+rVV10": [-0.59, 0.68, 5.5, 6.7, 7.6], "optB88-vdW": [-0.57, 0.52, 7.2, 8.1, 8.8], "RPBE": [-0.41, 0.62, 6.1, 7.2, 8.1], "bonds_at_the_saddle": "Rh–Cl 3.89 Å", "log10_prefactor": 12.7}, {"step": "RhCl(PF3)2* → RhCl(PF3)2(g)", "rev-vdW-DF2": [3.82, 3.82, -22.0, -15.1, -10.3], "r²SCAN+rVV10": [4.12, 4.12, -25.3, -17.8, -12.6], "optB88-vdW": [3.88, 3.88, -22.7, -15.7, -10.7], "RPBE": [2.48, 2.48, -7.8, -3.4, -0.3], "log10_prefactor": 18.5}], "SiH2I2*": [{"step": "SiH2I2* → SiHI2* + H*", "values": "as above"}, {"step": "SiH2I2* → SiH2I2(g)", "rev-vdW-DF2": [0.77, 0.77, 9.0, 10.3, 11.2], "r²SCAN+rVV10": [0.83, 0.83, 8.4, 9.8, 10.8], "optB88-vdW": [0.83, 0.83, 8.4, 9.8, 10.8], "RPBE": [-0.29, 0.0, 13.0, 13.1, 13.1], "log10_prefactor": 17.1}, {"step": "SiH2I2* → SiH2I* + I*", "rev-vdW-DF2": [-1.65, 0.47, 7.8, 8.7, 9.3], "r²SCAN+rVV10": [-1.75, 0.56, 6.8, 7.9, 8.6], "optB88-vdW": [-1.5, 0.48, 7.6, 8.6, 9.2], "RPBE": [-1.39, 0.63, 6.1, 7.3, 8.1], "bonds_at_the_saddle": "Si–I 2.59 Å", "log10_prefactor": 12.8}], "PF3*": [{"step": "PF3* → PF2* + F*", "rev-vdW-DF2": [-0.85, 0.46, 7.5, 8.4, 8.9], "r²SCAN+rVV10": [-0.85, 0.55, 6.6, 7.6, 8.3], "optB88-vdW": [-0.88, 0.49, 7.3, 8.1, 8.8], "RPBE": [-0.83, 0.61, 5.9, 7.0, 7.8], "bonds_at_the_saddle": "P–F 1.81 Å", "log10_prefactor": 12.4}, {"step": "PF3* → PF3(g)", "values": "as above"}]}, "the_precursor_alone": {"about": "One dose and purge of the precursor on the clean face at 400 °C, in rev-vdW-DF2's simulation.", "gases_given_off_less_taken_up_per_nm2": {"PF3(g)": 32, "RhCl(PF3)2(g)": -11, "[RhCl(PF3)2]2(g)": -2.5, "SiCl4(g)": 1.3, "Cl2(g)": 0.12}, "left_on_each_nm2": {"Cl*": 9.0, "SiCl3*": 0.5, "Rh*": 0.093}, "one_of_its_routes": "RhCl(PF3)2(g) → Rh(s) + 2 PF3(g) + Cl*", "steps": [{"step": "RhCl(PF3)2(g) → RhCl(PF3)2*", "values": "as above"}, {"step": "RhCl(PF3)2* → RhCl(PF3)* + PF3*", "rev-vdW-DF2": [0.13, 0.8, 3.8, 5.3, 6.3], "r²SCAN+rVV10": [0.24, 0.85, 3.2, 4.8, 5.9], "optB88-vdW": [0.16, 0.77, 4.1, 5.5, 6.5], "RPBE": [0.45, 0.87, 3.0, 4.6, 5.7], "bonds_at_the_saddle": "Rh–P 2.94 Å", "log10_prefactor": 12.3}, {"step": "RhCl(PF3)* → RhCl* + PF3*", "rev-vdW-DF2": [0.52, 1.49, -3.5, -0.7, 1.2], "r²SCAN+rVV10": [0.57, 1.54, -4.0, -1.2, 0.8], "optB88-vdW": [0.5, 1.41, -2.7, -0.1, 1.8], "RPBE": [0.51, 1.4, -2.5, 0.0, 1.9], "bonds_at_the_saddle": "Rh–P 3.75 Å", "log10_prefactor": 12.4}, {"step": "PF3* → PF3(g)", "times": "2", "values": "as above"}, {"step": "RhCl* → Rh* + Cl*", "rev-vdW-DF2": [0.05, 0.26, 9.7, 10.2, 10.5], "r²SCAN+rVV10": [0.08, 0.34, 8.9, 9.5, 10.0], "optB88-vdW": [0.02, 0.26, 9.7, 10.2, 10.5], "RPBE": [-0.12, 0.24, 10.0, 10.4, 10.7], "bonds_at_the_saddle": "Rh–Cl 2.38 Å", "log10_prefactor": 12.5}, {"step": "Rh* → Rh(s)", "values": "as above"}]}, "by_thermodynamics": {"about": "Each reactant's most favourable overall reaction by itself or with the film, whatever its rate, among the calculated solids and this network's gases, by rev-vdW-DF2's free energy at 300 °C.", "[RhCl(PF3)2]2": {"reaction": "7/2 RhSi(s) + [RhCl(PF3)2]2(g) → 7/3 Rh2P(s) + 5/6 RhP2(s) + 1/2 SiCl4(g) + 3 SiF4(g)", "electronic energy, and free energy at 200, 300 and 400 °C with each gas at 1 bar, in eV": {"rev-vdW-DF2": [-10.63, -12.31, -12.62, -12.92], "r²SCAN+rVV10": [-11.08, -12.76, -13.07, -13.37], "optB88-vdW": [-10.87, -12.54, -12.85, -13.16], "RPBE": [-10.0, -11.67, -11.99, -12.29]}, "agreement": "The functionals agree on the sign at 300 °C, where they differ by up to 1.08 eV, or 9% of its mean size."}, "SiH2I2": {"reaction": "3/2 RhSi(s) + SiH2I2(g) → 1/2 Rh3Si4(s) + 1/2 SiI4(g) + H2(g)", "electronic energy, and free energy at 200, 300 and 400 °C with each gas at 1 bar, in eV": {"rev-vdW-DF2": [-0.13, -0.3, -0.33, -0.36], "r²SCAN+rVV10": [-0.1, -0.28, -0.31, -0.34], "optB88-vdW": [-0.08, -0.25, -0.28, -0.31], "RPBE": [0.03, -0.14, -0.17, -0.2]}, "agreement": "The functionals agree on the sign at 300 °C, where they differ by up to 0.16 eV, or 59% of its mean size."}}, "decomposition_in_the_gas": {"method": "Single points in Gaussian bases in our DFT code, on PBE0-D3(BJ) structures, for the single steps that a search with the learned potential OrbMol-v2 found likeliest. Saddles have transition-state theory's rates, and bonds that break without one a ceiling, from rejoining at every collision. The rates are for 10 Pa of the vapour in 100 Pa of N2, and are forward ones alone, so less is lost where the products rejoin. Surfaces, chains and routes of several steps aren't counted, and can be far faster. Against 5 measured rates of silanes' and aluminium alkyls' eliminations at high pressure, the rates were off by a mean factor of 18.1 in ωB97M-V, 19.8 in PBE0-D3(BJ) and 86.0 in r²SCAN-D4. As free-energy barriers, in ωB97M-V, 8 differences between them of over 0.2 eV (0.68 on average) were 29% off, and 100% had the right sign. So ωB97M-V missed our pass mark (tenfold, with differences under 50% off and 85% right in sign). No transition metal's rate was checked, nor the slowing at low pressure. These rates aren't in the simulation.", "[RhCl(PF3)2]2": {"fastest_at_400_°C": "Rh2Cl2(PF3)4 → Rh2Cl2(PF3)3 + PF3", "log10 of a ceiling on the calculated channels' forward rate per second at 200, 300 and 400 °C": {"ωB97M-V": [-3.0, 1.0, 3.8], "PBE0-D3(BJ)": [-5.1, -0.7, 2.4], "r²SCAN-D4": [-7.0, -2.3, 1.1], "ωB97M(2)": [-5.8, -1.3, 1.9]}, "notes_on_the_results": {"doubts": ["The splitting of Rh2Cl2(PF3)4 isn't counted as decomposition. In ωB97M-V, under 0.1% of the formula units in 10 Pa are single RhCl(PF3)2 at 100 °C, and 0.626% at 400 °C. The total lacks their reactions with each other, and the oligomers' own channels, but for a neutral ligand's loss."]}}, "SiH2I2": {"fastest_at_400_°C": "SiH2I2 → SiHI + HI", "log10 of the calculated channels' forward rate per second at 200, 300 and 400 °C": {"ωB97M-V": [-13.2, -8.7, -5.7], "PBE0-D3(BJ)": [-14.2, -9.5, -6.2], "r²SCAN-D4": [-14.1, -9.3, -6.1], "ωB97M(2)": [-13.8, -9.3, -6.1], "CCSD(T)": [-13.5, -9.0, -5.8]}}}}, "simulated_growth": {"about": "Simulated every 25 °C. Growth is the metal's atoms a nm² in the last cycle, and counts from 0.15. It's unlimited, as in chemical vapour deposition, if it's over 30 or if a dose of the precursor by itself still deposits over a quarter as much after 200 to 1,900 s of it, on the shared steps, which lack any traps or routes that this cycle's add. That deposit may then still be changing, by tenfold or more. What one reactant deposits otherwise is named at about that share, and etching is a net loss of the metal. Such rates assume an endless supply of gas. Self-limited growth needn't be saturated, since the cycle may clear the residues that stop a reactant by itself. A window is where growth is self-limited, the metal's share of the deposit is within 9 at.% of the film's, the precursor doesn't go on depositing with its residues, and no foreign solid is named. One is named only if it's favoured at the end of every dose (in unlimited growth, of the precursor's), among the elements and the incomplete set of compounds, nearly all binary, that were calculated. The face also has to hold over one atom a nm² of each of its foreign elements, even if only in whole ligands, so a solid may be favoured within a window too. Of several, the one that gains most for each of its atoms is named, though another may be more stable. Where the cycles swing, and no solid passes that test in all of them, one that passes it in over half of them is named. All four functionals put every checked deposition from a halide, a carbonyl or RuO4 too far uphill, by about half of its enthalpy's mean size, so a lack of growth, or etching, may be false even where they agree.", "doubt": "At 225 to 475 °C in rev-vdW-DF2; 250 to 525 °C in r²SCAN+rVV10; 225 to 450 °C in optB88-vdW; 525 to 600 °C in RPBE the deposit's ratio of Si to Rh is over an eighth off 1, so some or all of it is another silicide or the metal, though it counts as RhSi. Any metal from the precursor by itself grows at this compound face's rates, though it would soon cover the face, so such growth may be false. In rev-vdW-DF2 at 325 °C more of the metal goes into Rh3Si4 than into RhSi. It counts as the film because the whole deposit is within 9 at.% of its composition. In rev-vdW-DF2 at 325 to 400 °C a dose converts or removes nearly all of the main solid in the one layer within reach, so with a deeper reach it might go on. Near or below the simulated amounts of Cl*, DFT's layers rebuild the face or react, so their saturation is unsure, and a real face may go on reacting. Whether rev-vdW-DF2 has a window rests on which adsorbates are assumed to crowd each other.", "rev-vdW-DF2": {"°C": [100, 150, 200, 250, 300, 350, 400], "Rh in a cycle": [0, 0, 0.044, 1.0, 3.2, 19, 30], "Si in a cycle": [0, 0, 0.058, 1.4, 4.2, 26, 39], "Rh from the precursor alone": [0, 0, 0.011, 0.018, 0.02, 0.06, 0.66], "still_changing_in_the_last_cycle": "50, 275 to 300 and 650 °C", "at_200_°C_where_the_cycles_give_no_growth": {"left_on_each_nm2": {"Si*": 13, "Rh(PF3)*": 3.1, "SiI*": 0.41, "RhCl(PF3)*": 0.3}}}, "r²SCAN+rVV10": {"outcomes": {"50 to 225 °C": "no growth of RhSi", "375 to 450 °C": "self-limited growth; a dose converts or removes nearly all of the main solid within reach, so the amounts may depend on that assumed depth", "475 to 525 °C": "unlimited growth; a dose converts or removes nearly all of the main solid within reach, so the amounts may depend on that assumed depth", "550 to 650 °C": "unlimited growth, with solid Rh2P favoured; a dose converts or removes nearly all of the main solid within reach, so the amounts may depend on that assumed depth"}, "°C": [100, 150, 200, 250, 300, 350, 400], "Rh in a cycle": [0, 0, 0, 0.2, 2.3, 2.8, 24], "Si in a cycle": [0, 0, 0.0062, 0.26, 3.0, 3.7, 31], "Rh from the precursor alone": [0, 0, 0, 0.029, 0.028, 0.013, 0.033], "still_changing_in_the_last_cycle": "325 to 350 °C", "at_225_°C_where_the_cycles_give_no_growth": {"left_on_each_nm2": {"Si*": 9.5, "Rh(PF3)*": 1.8, "RhCl(PF3)*": 1.4, "SiCl*": 0.83}}}, "optB88-vdW": {"outcomes": {"50 to 200 °C": "no growth of RhSi", "325 to 375 °C": "self-limited growth; a dose converts or removes nearly all of the main solid within reach, so the amounts may depend on that assumed depth", "400 to 450 °C": "unlimited growth; a dose converts or removes nearly all of the main solid within reach, so the amounts may depend on that assumed depth", "475 to 600 °C": "unlimited growth, with solid Rh2P favoured; a dose converts or removes nearly all of the main solid within reach, so the amounts may depend on that assumed depth", "625 to 650 °C": "unlimited growth, with solid Rh2P favoured"}, "°C": [100, 150, 200, 250, 300, 350, 400], "Rh in a cycle": [0, 0, 0.062, 1.4, 3.6, 25, 32], "Si in a cycle": [0, 0, 0.082, 1.9, 4.8, 33, 42], "Rh from the precursor alone": [0, 0, 0.029, 0, 0.029, 0.028, 0.41], "still_changing_in_the_last_cycle": "275 to 300 and 650 °C", "at_200_°C_where_the_cycles_give_no_growth": {"left_on_each_nm2": {"Si*": 12, "Rh(PF3)*": 3.3, "SiI*": 0.53, "RhCl(PF3)*": 0.21}}}, "RPBE": {"outcomes": {"50 to 175 °C": "no growth of RhSi", "200 °C": "no growth of RhSi, with solid Rh2P favoured", "225 to 275 °C": "no growth of RhSi", "300 to 325 °C": "self-limited growth, off the film's composition", "350 to 500 °C": "self-limited growth, off the film's composition; a dose converts or removes nearly all of the main solid within reach, so the amounts may depend on that assumed depth", "525 to 575 °C": "self-limited growth; a dose converts or removes nearly all of the main solid within reach, so the amounts may depend on that assumed depth", "600 °C": "unlimited growth; a dose converts or removes nearly all of the main solid within reach, so the amounts may depend on that assumed depth", "625 °C": "unlimited growth, off the film's composition; a dose converts or removes nearly all of the main solid within reach, so the amounts may depend on that assumed depth", "650 °C": "unlimited growth, off the film's composition"}, "°C": [100, 150, 200, 250, 300, 350, 400], "Rh in a cycle": [0, 0, 0.061, 0.067, 0.26, 0.83, 2.0], "Si in a cycle": [0, 0, 0.015, 0.034, 0.14, 0.45, 1.2], "Rh from the precursor alone": [0, 0, 0.021, 0, 0, 0, 0.025], "still_changing_in_the_last_cycle": "200 and 250 °C", "earlier_cycles_that_did_grow_where_the_last_doesn't,_if_ten_or_more": {"225 °C": 29, "250 °C": 16, "275 °C": 13}, "at_275_°C_where_the_cycles_give_no_growth": {"left_on_each_nm2": {"Cl*": 5.0, "I*": 3.8}, "most_limiting_step": "SiH2I2* → SiHI2* + H*, in the dose and purge of SiH2I2. Its barrier on the bare face is 0.00 eV. Made ten times faster both ways, it raises the growth a few cycles later from 0.11 to 0.29, the most of 22 tried that pile up no residue. Over the last 20 of 200 more cycles the mean growth is 0.29 with that haste, and 0.11 without."}}, "rev-vdW-DF2, if every adsorbate crowds every other": {"50 to 125 °C": "no growth of RhSi", "150 to 200 °C": "no growth of RhSi, with solid Rh2P favoured", "225 to 350 °C": "no growth of RhSi", "375 to 550 °C": "unlimited growth, off the film's composition", "575 to 650 °C": "unlimited growth"}, "rev-vdW-DF2, if a metal atom can join or leave the film with one halogen, as at a kink": {"50 to 200 °C": "no growth of RhSi", "325 to 400 °C": "self-limited growth; a dose converts or removes nearly all of the main solid within reach, so the amounts may depend on that assumed depth", "425 to 475 °C": "unlimited growth; a dose converts or removes nearly all of the main solid within reach, so the amounts may depend on that assumed depth", "500 to 575 °C": "unlimited growth, with solid Rh2P favoured; a dose converts or removes nearly all of the main solid within reach, so the amounts may depend on that assumed depth", "600 to 650 °C": "unlimited growth, with solid Rh2P favoured"}}, "one_simulated_cycle": {"about": "Cycle 100 of rev-vdW-DF2's simulation at 325 °C, on each nm². Only the largest amounts are given.", "doses": [{"dose": "[RhCl(PF3)2]2", "gases_given_off_less_taken_up": {"PF3(g)": 21, "RhCl(PF3)2(g)": -7.6, "SiCl2(g)": 3.6, "[RhCl(PF3)2]2(g)": -1.4, "SiI4(g)": 0.013}, "left_after_its_purge": {"Cl*": 4.9, "SiCl2*": 1.4, "I*": 0.33, "RhCl(PF3)*": 0.11, "P*": 0.089}, "change_in_solids": {"RhSi(s)": 14, "Rh3Si4(s)": -2.1, "Rh5Si3(s)": 0.47, "Rh2Si(s)": 0.043}}, {"dose": "SiH2I2", "gases_given_off_less_taken_up": {"SiH2I2(g)": -37, "H2(g)": 36, "SiI4(g)": 18, "HI(g)": 1.7, "SiCl2(g)": 1.2, "HCl(g)": 0.8, "SiI2(g)": 0.62}, "left_after_its_purge": {"Si*": 12, "Cl*": 4.6, "SiI*": 0.32, "P*": 0.09, "I*": 0.068, "SiCl*": 0.062}, "change_in_solids": {"RhSi(s)": -14, "Rh3Si4(s)": 5.5, "Rh5Si3(s)": -0.47, "Rh2Si(s)": -0.043}}]}, "simulated_window_up_to_400_°C": {"rev-vdW-DF2": "225 to 400 °C", "r²SCAN+rVV10": "250 to 400 °C", "optB88-vdW": "225 to 375 °C", "RPBE": "none", "agreement": "The functionals disagree on whether there is one.", "rev-vdW-DF2, if every adsorbate crowds every other": "none", "rev-vdW-DF2, if a metal atom can join or leave the film with one halogen, as at a kink": "225 to 400 °C", "caveat": "Within rev-vdW-DF2's window, a long dose of the precursor by itself favours solid Rh2P. It might go on decomposing on that solid, which the model can't show, so a real window may end far lower.", "solids_within_a_cycle": "At 325 °C rev-vdW-DF2 favours solid RhP2 after [RhCl(PF3)2]2, by 0.13 eV an atom. The model keeps such atoms on top, for another dose to remove, so a real film may be less pure, or that solid.", "self-limited growth, without the window's other conditions": {"rev-vdW-DF2": "225 to 400 °C", "r²SCAN+rVV10": "250 to 400 °C", "optB88-vdW": "225 to 375 °C", "RPBE": "300 to 400 °C"}}}